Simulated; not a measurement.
{"formula": "CrCo5Al6", "space_group": "Cmmm", "property": "orbital make-up of the electronic states", "method": {"name": "r²SCAN, with Löwdin's projections of the states", "program": "our DFT code", "known_error": "In our tests on 61 crystals, our DFT code and VASP agreed within 0.05 eV on a centre and 1 point on a share nine times in ten, but another choice of orbitals often changes a share by 10 to 60% of itself, and typically moves a centre by 0.1 eV, or by 0.3 for an early metal's d and 0.7 for a metal's p."}, "notes": ["Our DFT code projects the states on free atoms' orbitals, made orthogonal by Löwdin's method, and our own script averages over energy, so counts and shares are approximate.", "A shell's centre is the mean energy of the middle 80% of its filled states, over all its element's atoms, and its marks are the means around their 10% and 90% points. Its count includes its share of the bonds, so a formally empty shell has one too.", "Energies are from the Fermi level, and states are counted down to −12 eV, or −17 for Cr 3d and Al 3p. A shell may have gaps between its marks, so its centre is a mean and needn't be a level. Weight in a distant band can pull a mark far out, and the centre too.", "Densities of states are of both spins, and are converged to about 5%, except beside narrow peaks and in dips. Those at the Fermi level are averaged over about 0.1 eV, so beside a steep edge they take in its tail.", "The rest of the states lies in shells that aren't named, such as most elements' outer s, or in no orbital, as between the atoms. Most metals' empty p shells aren't projected on, so their neighbours' counts and shares take in part of that weight.", "The remaining notes are on the crystal's structure and ground state.", "r²SCAN puts the magnetic metals Cr, Fe and Co too low in energy beside many of their compounds, so one that has been made can seem unstable, most of all where that element is among its competing phases.", "r²SCAN can give a metal moments that are too large, or that the real one lacks, and can choose the wrong order."], "structure": {"cell": {"a": 4.081, "b": 12.257, "c": 5.684}, "sites": [["Cr", "2a", 0, 0, 0], ["Co", "2d", 0, 0, 0.5], ["Co", "4i", 0, 0.3362, 0], ["Co", "4j", 0, 0.3339, 0.5], ["Al", "4l", 0, 0.5, 0.2632], ["Al", "8n", 0, 0.1716, 0.2551]], "relaxed_in": "r²SCAN", "starting_structure": "a calculated one from the Alexandria database"}, "values": {"filled_shells": {"Cr 3d": {"electrons_per_atom": 5.2, "centre_eV": -2.53, "lower_mark_eV": -5.0, "upper_mark_eV": -1.1}, "Co 3d": {"electrons_per_atom": 8.1, "centre_eV": -2.04, "lower_mark_eV": -4.0, "upper_mark_eV": -1.0}, "Al 3p": {"electrons_per_atom": 2.3, "centre_eV": -4.32, "lower_mark_eV": -8.2, "upper_mark_eV": -1.5}}, "states_at_the_fermi_level_per_eV_per_atom": 0.22, "mean_states_per_eV_per_atom_in_ranges_from_the_fermi_level": {"−1.5 to 0 eV": 0.89, "−0.3 to 0 eV": 0.24, "0 to 0.3 eV": 0.22, "0 to 1.5 eV": 0.52}, "shares_at_the_fermi_level_percent": {"Co 3d": 57, "Al 3p": 21, "Cr 3d": 10, "the rest": 12}, "states_at_the_fermi_level_per_eV_per_atom_of_its_element": {"Cr 3d": 0.26, "Co 3d": 0.3, "Al 3p": 0.094}}, "ground_state": {"method": "r²SCAN", "program": "our DFT code", "energy_above_hull_meV_per_atom": 34, "magnetic_order": "ferrimagnetic"}, "notes_on_the_results": {"notes": ["Within 1.5 eV of the Fermi level the density of states, per eV and atom and averaged over about 0.1 eV, is highest (2.32) at the lower end of that range. Within 1.5 eV of the Fermi level it is lowest (0.21) at +0.10 eV."]}, "run_times": {"this_property": ["Our DFT code, r²SCAN single point with density of states (12 atoms, 486 k-points, 3,468-point k-mesh for the density of states, spin-polarised): 86 s on 16 vCPUs (AMD EPYC)."]}}